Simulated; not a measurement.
{"formula": "Y2Mo4O15", "space_group": "P2_1/c", "property": "surface energy and band edges", "of": {"face": "(0 1 0)", "termination": "O, with O at 0.31 Å, O at 0.84 Å, Mo at 1.16 Å, O at 2.03 Å and O at 2.29 Å beneath it as cut"}, "method": {"name": "r²SCAN on a slab, with HSE06 for the band edges that are marked so", "program": "dft", "known_error": "In our tests on ten faces, ionisation energies were on average 0.4 eV off in HSE06 and 0.8 in r²SCAN, and up to 1.1 and 1.7 too low (MgO), and seven faces' affinities 0.3 and 0.4 eV off on average, and up to 0.9 and 1.2; the surface energy is untested."}, "notes": ["The band edges are the crystal's own, and leave out the face's states in the gap.", "The cut isn't flat, but goes round some atoms.", "The cut breaks 8.6 Y–O (2.28 to 2.33 Å) and 2.9 Mo–O (2.51 Å) bonds per nm², for the two new faces together.", "The slab is bare and stoichiometric. A learned potential (PET-OMat) chose its cut and starting positions, from which r²SCAN relaxed it, with its middle held. A reconstruction may have been missed.", "The remaining notes are on the crystal's structure and ground state.", "In a wide-gap oxide of Ti, V, Nb, Ta, Mo or W, the gap in r²SCAN is typically 0 to 15% below the measured edge of absorption, by our tests."], "caution": "Some of these results are doubtful; see the notes after them.", "values": {"surface_energy_J_per_m2": 0.56, "ionisation_energy_eV": 8.98, "electron_affinity_eV": 5.22, "ionisation_energy_hse06_eV": 9.77, "electron_affinity_hse06_eV": 4.97, "gap_at_face_eV": 3.52, "filled_surface_states_above_valence_top_eV": 0.24, "tensile_surface_stress_averaged_over_directions_N_per_m": 0.1, "outer_atoms_move_out_from_slab_middle_A": {"O": 0.27}}, "structure": {"cell": {"a": 6.818, "b": 9.605, "c": 10.587, "beta": 105.27}, "sites": [["Y", "4e", 0.2892, 0.0231, 0.7246], ["Mo", "4e", 0.1196, 0.0962, 0.1551], ["Mo", "4e", 0.4195, 0.7435, 0.9893], ["O", "2a", 0, 0, 0], ["O", "4e", 0.0523, 0.0292, 0.2914], ["O", "4e", 0.1108, 0.2227, 0.6461], ["O", "4e", 0.2557, 0.6352, 0.3843], ["O", "4e", 0.2814, 0.6529, 0.0821], ["O", "4e", 0.3767, 0.0567, 0.1812], ["O", "4e", 0.3802, 0.168, 0.9006], ["O", "4e", 0.4791, 0.1266, 0.6039]], "relaxed_in": "r²SCAN", "starting_structure": "a measured one from the Crystallography Open Database", "slab": {"atoms": 126, "thickness_A": 28.8, "surface_cell": {"a": 6.82, "b": 10.59, "gamma": 74.7}}}, "ground_state": {"method": "r²SCAN", "program": "dft", "energy_above_hull_meV_per_atom": 0, "magnetic_order": "none"}, "notes_on_the_results": {"notes": ["Relaxing forms new Mo–O bonds of 1.95 Å in place of severed ones.", "It moves O atoms by up to 1.5 Å, so the values are of a face that has rearranged, and may no longer end as it was cut."]}, "run_times": {"this_property": ["The learned potential PET-OMat, first guess at the structure, which DFT may not use (42 atoms): 16 s on 4 vCPUs (AMD EPYC).", "The learned potential PET-OMat, screening and relaxations of candidate slabs, 4 runs: from 3.1 min (at most 128 atoms, 1 face) to 23 min (at most 128 atoms, 13 faces) on 16 vCPUs (AMD EPYC), summing to 38 min.", "r²SCAN relaxation in a fixed cell, 5 runs (cell with vacuum): from 33 s (84 atoms, 6 k-points, 6 steps) to 2.5 min (126 atoms, 6 k-points, 9 steps) on 16 vCPUs (AMD EPYC), summing to 7.6 min.", "r²SCAN relaxation in a fixed cell (84 atoms, 4 k-points, cell with vacuum, 10 steps): 5.3 min on 4 vCPUs (Intel Xeon 6975P-C).", "r²SCAN single point, 3 runs: from 48 s (42 atoms, 24 k-points) to 99 s (84 atoms, 6 k-points, cell with vacuum) on 4 vCPUs, summing to 3.9 min.", "r²SCAN single point, 9 runs: from 6 s (42 atoms, 18 k-points) to 77 s (126 atoms, 6 k-points, cell with vacuum) on 16 vCPUs, summing to 5.2 min.", "r²SCAN single point with band energies, 3 runs (126 atoms, 6 k-points, cell with vacuum): from 1.9 min to 2.9 min (both of those: bands at 17 k-points) on 16 vCPUs, summing to 7.2 min.", "r²SCAN single point with band energies (42 atoms, 12 k-points, bands at 1 k-point): 22 s on 4 vCPUs (AMD EPYC).", "HSE06 single point with band energies (42 atoms, 12 k-points, bands at 2 k-points): 38 s on 32 vCPUs (AMD EPYC).", "HSE06 single point, 3 runs (84 atoms, cell with vacuum): from 15 min (2 k-points) to 97 min (4 k-points) on 32 vCPUs (AMD EPYC), summing to 2.2 h.", "Together these used 88 vCPU-hours.", "These runs were for 3 cuts of its faces together."]}}